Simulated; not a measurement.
{"material": "amorphous Co₅₀Fe₂₁Ti₁₇Nb₁₂", "nominal_atomic_percent": {"Co": 50.0, "Fe": 21.0, "Nb": 12.0, "Ti": 17.0}, "how_its_cells_were_made": "The learned potential PET-OMat-S 1.0 cooled 4 melts of about 100 atoms (starting temperature 1600 to 1800 K) at 13 to 14 K/ps, with its pressure corrected to DFT's, to 45% of their starting temperature, and then to 300 K in a few ps. VASP, in r²SCAN at one k-point, with collinear spin from a ferromagnetic start, then relaxed each glass's atoms and volume at 0 K. So fast a quench leaves more disorder than a real glass has, and the composition may really crystallise or unmix.", "cell": "Number 4 of 4. One cell's values scatter about the glass's.", "atoms_in_the_cell": {"Co": 50, "Fe": 21, "Nb": 12, "Ti": 17}, "structure": {"method": "A learned potential's quench, relaxed in r²SCAN by VASP.", "cubic_cell_side_angstrom": 10.862, "positions_angstrom": {"Co": [[4.51, 9.77, 9.55], [4.36, 4.4, 8.54], [6.8, 2.17, 1.31], [7.52, 7.0, 0.5], [7.98, 4.15, 6.95], [2.52, 8.62, 10.49], [7.38, 6.49, 3.04], [10.11, 9.78, 2.68], [2.23, 5.47, 8.14], [10.52, 8.28, 7.3], [6.69, 3.85, 3.13], [10.35, 5.76, 7.88], [4.19, 5.81, 6.28], [5.85, 7.74, 6.56], [5.07, 7.07, 4.29], [0.61, 5.38, 4.02], [4.76, 3.78, 0.21], [8.2, 8.77, 6.93], [9.1, 7.6, 9.16], [4.45, 4.51, 4.19], [9.62, 6.51, 2.19], [2.3, 0.47, 0.23], [5.93, 1.53, 3.75], [4.54, 2.98, 2.38], [8.55, 9.82, 9.16], [9.25, 3.05, 0.13], [9.2, 1.25, 9.11], [0.95, 3.52, 7.55], [8.94, 2.55, 2.44], [4.88, 7.67, 0.02], [1.01, 6.68, 0.89], [2.62, 0.2, 8.83], [3.52, 8.19, 5.94], [9.85, 5.79, 10.67], [2.1, 3.23, 3.39], [3.87, 2.31, 4.7], [4.11, 10.06, 7.14], [2.69, 5.09, 2.19], [10.05, 0.79, 4.51], [4.06, 9.74, 1.16], [2.18, 8.72, 8.1], [0.82, 4.45, 9.96], [2.83, 6.26, 4.2], [4.92, 1.36, 8.4], [6.83, 0.66, 9.82], [9.85, 2.19, 6.53], [5.49, 1.01, 6.05], [3.26, 0.02, 5.09], [10.65, 3.08, 4.14], [5.71, 8.29, 2.3]], "Fe": [[1.48, 9.59, 1.49], [8.16, 0.34, 3.16], [7.7, 0.02, 5.51], [9.84, 9.24, 4.93], [3.12, 1.6, 6.89], [6.75, 7.68, 8.89], [6.16, 5.56, 7.72], [3.12, 7.38, 1.6], [8.29, 6.52, 7.05], [7.41, 8.16, 4.81], [8.04, 5.45, 9.29], [2.48, 2.9, 1.02], [7.47, 1.71, 7.45], [1.14, 10.42, 3.86], [0.75, 1.3, 7.88], [8.98, 4.7, 3.59], [8.01, 8.81, 2.54], [1.29, 1.74, 5.3], [10.31, 4.49, 5.94], [5.77, 5.68, 10.17], [6.08, 10.82, 2.0]], "Nb": [[4.11, 7.24, 8.42], [5.22, 5.72, 2.01], [9.91, 8.42, 0.55], [0.26, 10.02, 9.48], [5.56, 9.81, 4.55], [6.78, 9.34, 0.06], [3.22, 8.85, 3.58], [4.65, 1.24, 0.1], [6.68, 3.18, 9.49], [8.84, 0.48, 0.61], [7.99, 2.6, 4.9], [0.13, 4.3, 1.66]], "Ti": [[7.85, 4.66, 1.11], [9.57, 10.76, 7.07], [6.69, 5.45, 5.11], [9.48, 6.82, 4.91], [1.42, 10.0, 6.36], [0.4, 1.34, 2.28], [6.4, 10.13, 7.76], [1.41, 6.92, 6.26], [2.43, 4.14, 5.84], [0.72, 7.7, 3.18], [5.36, 3.32, 6.55], [3.04, 5.5, 10.62], [9.65, 3.55, 8.64], [2.81, 2.83, 9.22], [0.83, 7.12, 9.34], [0.48, 1.95, 10.35], [3.27, 0.82, 2.73]]}}, "density": {"method": "The volume that VASP's r²SCAN gave after the learned potential's quench.", "known_error": "Against 31 measured amorphous metals it was 3% high on average, and its root-mean-square error in a change was 9%.", "g_per_cm3": 7.84}}